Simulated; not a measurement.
{"formula": "C2H6O2N4", "space_group": "P2_1/c", "property": "relaxed structure and formation energy", "method": {"name": "r²SCAN+rVV10", "program": "dft", "known_error": "On molecular and organic crystals with hydrogen in our tests, none with a Hubbard U, it put 14 formation energies 0.1 eV per atom below their measured enthalpies, and made volumes 5% too small, on average. Its competing phases and elements may have used any of our builds. Put on one zero, their energies agreed within 0.13 meV per atom in nine of ten, but about one magnetic run in fifty ended in another state."}, "notes": ["The hull is built from a list of measured and predicted phases of these elements, in the same method. Most of those were relaxed by a learned potential and then loosely by DFT, which in a few left the potential's cell as it was.", "The formation energy leaves out zero-point energy, which matters with so much hydrogen, and in our tests those of compounds rich in N–H bonds lay 0.06 to 0.19 eV per atom below their measured enthalpies.", "The cohesive energy is relative to free atoms, and not to free molecules.", "An organic compound can lie far above the hull and still keep, since its bonds change only over high barriers.", "A label such as H1 counts that element's sites, in the structure's order.", "The formation energy is relative to graphite, H₂ molecules, O₂ molecules and N₂ molecules.", "Another structure of this formula may hold other molecules, as an isomer does, and then isn't a form of the same compound.", "In a crystal of molecules, the gap in r²SCAN+rVV10 was typically 35 to 45% narrower than by G₀W₀ in our tests."], "values": {"formation_energy_eV_per_atom": -0.358, "energy_above_hull_meV_per_atom": 222, "cohesive_energy_eV_per_atom": 4.24, "band_gap_eV": 3.09, "gap_is_direct": false, "least_direct_gap_eV": 3.16, "density_g_per_cm3": 1.8, "volume_Å3_per_atom": 7.8, "magnetic_order": "none", "dimensions_of_bonding": 0, "is_polar": false, "nearest_neighbours_Å": {"H–N": 1.02, "C–O": 1.24}, "neighbours": {"C": "1 O at 1.24 Å, 1 N at 1.32 Å (O–C–N 124°) and 1 C at 1.52 Å", "H1": "1 N at 1.02 Å, facing 1 O at 1.89 Å (N–H···O 148°)", "H2": "1 N at 1.02 Å, facing 1 N at 2.13 Å (N–H···N 157°)", "H3": "1 N at 1.02 Å, facing 1 O at 2.20 Å (N–H···O 134°)", "O": "1 C at 1.24 Å", "N1": "1 H at 1.02 Å, 1 C at 1.32 Å and 1 N at 1.40 Å (C–N–N 122°)", "N2": "2 H at 1.02 Å (108° apart) and 1 N at 1.40 Å"}, "lowest_mixture_of_other_formulas": [{"formula": "NH4CH2O2N", "space_group": "Ibam", "share_of_atoms": 0.786, "formation_energy_eV_per_atom": -0.731, "structure_is_from": "the Materials Project"}, {"formula": "N2", "space_group": "P4_2/mnm", "share_of_atoms": 0.143, "formation_energy_eV_per_atom": -0.047, "structure_is_from": "the Materials Project"}, {"formula": "C", "share_of_atoms": 0.071}], "energy_above_that_mixture_meV_per_atom": 222}, "measured": ["Measured at an unlisted temperature: a = 3.661 Å, b = 14.550 Å, c = 5.065 Å and β = 119.01° (Ahn et al., Journal of the American Chemical Society, 2006; COD 4110684). The relaxed volume is 7.4% smaller. In the measured cell, the relaxed fractional coordinates put every atom but H within 0.09 Å of its measured place, and every H within 0.23 Å. A measured place of H is often rough, above all where it was found with X-rays, which hardly see H and put it too near the atom that it is bonded to.", "Measured: volume 8.57 Å³/atom (296 K, diffraction).", "Measured: volume 8.54 Å³/atom (296 K, diffraction)."], "structure": {"cell": {"a": 3.509, "b": 14.182, "c": 5.042, "beta": 119.46}, "sites": [["C", "4e", 0.0946, 0.0485, 0.0063], ["H", "4e", 0.1569, 0.0648, 0.4301], ["H", "4e", 0.3125, 0.2128, 0.1107], ["H", "4e", 0.3169, 0.6857, 0.0357], ["O", "4e", 0.1328, 0.082, 0.7927], ["N", "4e", 0.2106, 0.0932, 0.2657], ["N", "4e", 0.3549, 0.1868, 0.313]], "relaxed_in": "r²SCAN+rVV10", "before_relaxation": {"source": "a measured one from the Crystallography Open Database", "space_group": "P2_1/c", "cell": {"a": 3.661, "b": 14.55, "c": 5.065, "beta": 119.01}, "sites": [["C", "4e", 0.0876, 0.0476, 0.002], ["H", "4e", 0.1742, 0.0657, 0.3971], ["H", "4e", 0.288, 0.2074, 0.124], ["H", "4e", 0.381, 0.6859, 0.076], ["O", "4e", 0.1197, 0.0785, 0.787], ["N", "4e", 0.1925, 0.0932, 0.2536], ["N", "4e", 0.3335, 0.1849, 0.2978]]}}, "notes_on_the_results": {"notes": ["DFT reaches this structure both by itself and after a learned potential has taken the relaxation's first steps. No distortion of lower symmetry was looked for, except any that an order of spins or orbitals brings, so the crystal may be unstable against one.", "Its volume ends 7% smaller than in the measured structure from which it began. The calculation leaves out thermal and zero-point expansion.", "The strongest bonds, judged by their lengths, form separate C₂H₆O₂N₄ groups, and the shortest contact between those is H–O at 1.89 Å. Between atoms other than H it is O–N at 2.81 Å.", "Another structure of this formula, a measured one (COD 4110685) in space group P2_1/c too, lies 1 meV per atom above the crystal, which counts as a tie, and its volume is about 3% larger.", "No moments survive from a start with parallel spins.", "The band gap is indirect, from the zone-boundary point k = (0.5, 0, 0) to Γ. The least direct gap lies at Γ. Here k is in the reciprocal axes of the conventional cell."]}, "run_times": {"relaxation_and_ground_state": ["r²SCAN+rVV10 single point, 2 runs (28 atoms, 40 k-points, spin-polarised): 7 to 8 s each on 16 vCPUs (AMD EPYC).", "r²SCAN+rVV10 relaxation, 5 runs (28 atoms): from 7 s (40 k-points, 2 steps) to 15 s (40 k-points, 13 steps) on 16 vCPUs (AMD EPYC), summing to 56 s.", "r²SCAN+rVV10 single point with band energies, 2 runs (28 atoms, 40 k-points): 5 s (bands at 10 k-points) and 9 s (bands at 109 k-points) on 16 vCPUs (AMD EPYC).", "Together these used 23 vCPU-minutes."]}}